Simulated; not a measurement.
{"material": "amorphous SiO₂/largely crystalline HfO₂ with an oxide layer of 75% Al and 25% P", "family": "dipole layers between amorphous silica and largely crystalline hafnia", "design": {"dopant": "Al", "codopant": "P", "share": 25}, "added_cations_1e14_per_cm2": {"Al": 5.44, "P": 1.81}, "method": "Learned potentials made this structure. NEP89 quenched the two films, and PET-MAD relaxed them, and then, with every mass set to 25 u, melted the middle of the stack at 5000 K, held it at 3200 K for 4.5 ps, cooled it to 1400 K in 9 ps and then to 100 K, and relaxed it. r²SCAN at 500 eV (PAW, Γ point, dipole correction) then relaxed it for up to 12 steps, towards 0.12 eV/Å. Atoms tagged 0 stayed where the potentials put them, and those tagged 2 moved as one body. The undoped stacks' and crystalline oxides' values were calculated beforehand in the DFT code, with the same PAW files. A threshold shift is the vacuum step of a blank, which is the same stack with a layer of HfO₂, less this stack's. In trials with P alone, no chain of bonds joined the silica to the hafnia in 3 of 16 cells. The shift of such a cell is that of two separate faces with the oxide between them, and not of a bonded gate stack.", "check_against_measurements": "This method missed its check: for six elements, differences between mean shifts were 0.32 V off, where 0.25 was allowed and predicting no change gives 0.44. That supports a large change's direction, and not its size. The other quantities are unchecked. Measured with Al alone, in other stacks: +40 mV for each 10¹⁴/cm² (Suarez-Segovia et al., IEEE Electron Device Letters), and +0.12 V for 0.56 nm of its oxide (Zheng et al., IEEE Transactions on Electron Devices, 2022). No measured shift was compared for P.", "limits": "There is no silicon channel, gate metal or fixed charge, and the layer was put at the interface by hand. The potentials have no explicit long-range electrostatics. PET-MAD's energies favour large dipoles more than r²SCAN's do, so it probably exaggerates differences between layers. The slab's free faces can set its gap. The melt's height is fixed by an assumed volume for each oxide, which the added thickness mostly repeats.", "note": "This is one small glass. Its step scatters from glass to glass by 0.6 to 1.2 V, depending on the layer, so only the mean of many is a prediction. A state's shares are as the DFT code divides it among the atoms, and another division would give other shares.", "zero_of_the_shifts": "The blank only adds HfO₂ to HfO₂, which should shift nothing, yet its vacuum step lies 0.26 ± 0.05 V from that of the stack with no layer, for an unknown cause. So the zero of these shifts is unsure by about that much, and those from the blank were mostly more negative than the measured ones.", "threshold_shift_of_all_cells_V": {"mean": 0.041, "standard_error": 0.094, "cells": 127, "mean_from_the_stack_with_no_layer": 0.302}, "r2SCAN": {"vacuum_step_hafnia_less_silica_eV": -1.972, "slab_gap_eV": 3.275, "highest_filled_state_shares": {"O": 0.94, "Si": 0.01, "Hf": 0.0, "P": 0.0, "Al": 0.05}, "lowest_empty_state_shares": {"O": 0.45, "Si": 0.0, "Hf": 0.55, "P": 0.0, "Al": 0.0}, "threshold_shift_V": 0.87, "largest_force_left_eV_per_angstrom": 0.05, "dopants": {"Al": {"effective_coordination_number": 4.24, "oxygen_bond_angstrom": 1.805, "share_of_its_oxygens_on_Si": 0.33, "share_of_its_oxygens_on_Hf": 0.5}, "P": {"effective_coordination_number": 3.99, "oxygen_bond_angstrom": 1.542, "share_of_its_oxygens_on_Si": 0.12, "share_of_its_oxygens_on_Hf": 0.75}}, "Si_O_Si_bridges": 45, "oxygens_on_one_Si": 7, "O_O_bonds": 0}, "structure_from_the_learned_potentials": {"cell_angstrom": [10.5, 10.5, 29.0], "elements": "O Si O Si O O Si Si O Si O Si O O O O Si O O O O Si Si O O O Si O O O O O Si O O O O Si O O O O Si O O Si Si Si O O O Si O O Si O O O O O O Si Si O O O O O Si Si Si Si O O O O O Hf O Hf O Hf O O O O Hf O O O Hf O O O Hf Hf O O O O O Hf O O O Hf O O O O O Hf Hf Hf Hf Hf Hf O O Hf O O O O Hf Hf O Hf O O Hf O Hf O O O O Hf Hf Hf O O O O O O P O O Al O O O O O Al O O O O Al P Al Al O Al", "tags": "1100011110000011101010000110011010101000100101000000110010011111111111001212111211112212122112111112212212221221121221222122121222221111221212111111111111111111111111", "positions_angstrom": [[2.886, 10.229, 13.085], [6.943, 3.123, 11.577], [5.775, 4.204, 5.594], [0.482, 7.724, 6.237], [7.397, 4.171, 7.604], [2.927, 3.725, 9.993], [5.998, 0.92, 10.229], [3.078, 8.768, 13.836], [8.249, 5.402, 14.592], [7.151, 4.893, 6.157], [1.87, 5.605, 8.472], [2.647, 4.184, 8.483], [4.549, 8.046, 6.495], [10.038, 4.964, 7.468], [6.782, 2.328, 9.659], [5.229, 6.384, 11.15], [5.676, 7.257, 9.904], [0.224, 9.252, 5.693], [7.246, 7.778, 9.917], [6.677, 8.81, 7.608], [6.103, 1.393, 11.77], [1.114, 0.074, 6.145], [10.056, 5.0, 5.837], [2.691, 8.866, 8.398], [0.391, 0.531, 7.513], [9.893, 5.64, 12.562], [3.768, 3.562, 11.378], [0.072, 7.45, 7.812], [1.223, 1.496, 5.364], [10.062, 5.811, 9.941], [0.705, 1.144, 12.039], [8.544, 4.627, 5.333], [3.575, 9.671, 9.595], [0.797, 4.043, 5.357], [3.192, 2.112, 11.945], [3.434, 2.932, 5.648], [7.029, 10.283, 9.865], [5.918, 7.465, 7.126], [4.088, 4.281, 7.747], [10.306, 6.548, 5.355], [7.103, 8.379, 18.308], [8.363, 1.619, 7.698], [0.286, 5.98, 8.493], [10.419, 3.48, 11.066], [2.669, 10.062, 6.198], [9.517, 6.187, 14.059], [9.507, 0.617, 8.321], [7.537, 9.067, 8.953], [5.611, 6.534, 8.418], [2.092, 7.518, 6.185], [8.942, 9.605, 8.426], [4.738, 3.371, 6.551], [7.513, 10.124, 13.364], [9.864, 1.195, 9.792], [7.131, 2.637, 8.088], [1.788, 3.089, 7.61], [7.938, 4.416, 11.095], [5.706, 2.26, 7.321], [6.842, 6.506, 6.189], [7.376, 8.775, 15.982], [4.654, 8.537, 10.009], [9.956, 1.919, 11.243], [4.438, 6.161, 12.566], [3.529, 7.506, 12.934], [3.452, 4.861, 12.342], [2.447, 10.254, 10.6], [6.784, 3.252, 13.246], [4.573, 0.528, 9.521], [2.296, 0.74, 11.909], [9.535, 4.849, 11.177], [1.808, 2.898, 5.973], [3.081, 8.616, 6.833], [7.48, 5.486, 17.921], [1.989, 8.978, 23.663], [6.379, 2.494, 17.625], [5.489, 8.976, 23.659], [5.445, 5.865, 19.609], [0.205, 5.854, 19.531], [1.909, 10.255, 20.06], [3.74, 2.578, 23.225], [4.663, 10.231, 17.138], [5.796, 4.544, 17.709], [4.176, 8.232, 18.511], [4.887, 6.394, 17.023], [3.742, 4.048, 21.834], [7.241, 4.046, 21.843], [0.392, 8.98, 19.274], [1.998, 6.535, 23.608], [4.232, 9.074, 15.004], [0.239, 4.051, 21.847], [7.238, 2.574, 23.23], [5.367, 3.654, 11.15], [1.627, 7.348, 19.346], [8.988, 6.534, 23.615], [3.422, 6.355, 18.694], [2.34, 2.392, 17.014], [8.565, 2.495, 19.462], [3.473, 1.575, 18.607], [2.173, 5.027, 20.034], [1.993, 3.726, 23.655], [7.243, 1.321, 21.644], [3.38, 3.191, 19.824], [3.747, 6.576, 21.649], [0.232, 1.324, 21.649], [0.019, 5.358, 17.589], [5.492, 5.165, 22.131], [0.237, 9.296, 21.85], [7.242, 6.574, 21.653], [9.323, 7.778, 14.087], [3.738, 9.296, 21.843], [8.987, 3.725, 23.663], [6.71, 1.752, 19.452], [5.246, 8.308, 16.693], [3.74, 7.827, 23.236], [0.871, 9.784, 15.964], [0.239, 7.829, 23.243], [8.989, 5.166, 22.139], [4.11, 2.277, 16.177], [5.49, 1.282, 23.595], [7.239, 7.826, 23.239], [3.738, 1.321, 21.644], [1.609, 9.475, 17.741], [7.241, 9.293, 21.845], [5.491, 6.532, 23.609], [3.732, 10.148, 19.034], [0.238, 2.578, 23.233], [8.908, 5.166, 20.103], [5.49, 10.41, 22.126], [0.241, 6.577, 21.658], [8.987, 8.977, 23.667], [1.988, 10.413, 22.132], [5.487, 3.724, 23.656], [7.506, 6.576, 19.496], [5.543, 5.941, 13.691], [3.699, 4.255, 18.152], [9.459, 7.497, 19.508], [1.987, 1.286, 23.6], [8.988, 10.413, 22.133], [10.276, 1.681, 19.385], [1.992, 5.166, 22.133], [1.426, 2.793, 19.012], [8.985, 1.283, 23.606], [10.377, 1.381, 17.293], [7.737, 1.91, 15.291], [5.509, 1.092, 14.626], [1.478, 3.966, 16.12], [8.052, 9.166, 17.364], [0.327, 5.924, 15.128], [8.47, 2.0, 11.926], [6.691, 4.749, 14.245], [2.191, 6.272, 16.88], [5.492, 0.104, 19.952], [9.564, 10.358, 15.235], [6.01, 4.123, 15.737], [1.709, 8.578, 14.682], [4.122, 0.506, 15.551], [5.435, 3.157, 19.941], [2.255, 0.719, 15.751], [7.861, 0.186, 17.55], [9.493, 10.378, 19.887], [6.016, 2.341, 15.852], [1.019, 5.411, 16.408], [8.442, 9.208, 14.392], [8.894, 1.14, 16.297], [9.553, 8.854, 17.385], [6.964, 1.257, 13.511]]}, "structure_after_r2SCAN": {"cell_angstrom": [10.5, 10.5, 29.0], "elements": "O Si O Si O O Si Si O Si O Si O O O O Si O O O O Si Si O O O Si O O O O O Si O O O O Si O O O O Si O O Si Si Si O O O Si O O Si O O O O O O Si Si O O O O O Si Si Si Si O O O O O Hf O Hf O Hf O O O O Hf O O O Hf O O O Hf Hf O O O O O Hf O O O Hf O O O O O Hf Hf Hf Hf Hf Hf O O Hf O O O O Hf Hf O Hf O O Hf O Hf O O O O Hf Hf Hf O O O O O O P O O Al O O O O O Al O O O O Al P Al Al O Al", "tags": "1100011110000011101010000110011010101000100101000000110010011111111111001212111211112212122112111112212212221221121221222122121222221111221212111111111111111111111111", "positions_angstrom": [[2.817, 10.178, 13.023], [6.85, 3.085, 11.462], [5.775, 4.204, 5.594], [0.482, 7.724, 6.237], [7.397, 4.171, 7.604], [2.838, 3.677, 9.98], [5.936, 0.893, 10.155], [2.924, 8.641, 13.63], [8.084, 5.338, 14.519], [7.151, 4.893, 6.157], [1.87, 5.605, 8.472], [2.647, 4.184, 8.483], [4.549, 8.046, 6.495], [10.038, 4.964, 7.468], [6.764, 2.304, 9.646], [5.217, 6.32, 11.09], [5.668, 7.26, 9.897], [0.224, 9.252, 5.693], [7.236, 7.787, 9.927], [6.677, 8.81, 7.608], [5.992, 1.361, 11.686], [1.114, 0.074, 6.145], [10.056, 5.0, 5.837], [2.691, 8.866, 8.398], [0.391, 0.531, 7.513], [9.741, 5.564, 12.471], [3.704, 3.504, 11.337], [0.072, 7.45, 7.812], [1.223, 1.496, 5.364], [10.026, 5.776, 9.91], [0.635, 1.098, 12.044], [8.544, 4.627, 5.333], [3.556, 9.657, 9.578], [0.797, 4.043, 5.357], [3.126, 2.071, 11.932], [3.434, 2.932, 5.648], [7.002, 10.289, 9.826], [5.918, 7.465, 7.126], [4.088, 4.281, 7.747], [10.306, 6.548, 5.355], [6.88, 8.187, 18.027], [8.363, 1.619, 7.698], [0.286, 5.98, 8.493], [10.34, 3.423, 11.039], [2.669, 10.062, 6.198], [9.354, 6.092, 13.946], [9.507, 0.617, 8.321], [7.537, 9.067, 8.953], [5.611, 6.534, 8.418], [2.092, 7.518, 6.185], [8.942, 9.605, 8.426], [4.738, 3.371, 6.551], [7.332, 9.981, 13.095], [9.846, 1.159, 9.795], [7.131, 2.637, 8.088], [1.788, 3.089, 7.61], [7.864, 4.347, 10.957], [5.706, 2.26, 7.321], [6.842, 6.506, 6.189], [7.146, 8.62, 15.708], [4.644, 8.541, 10.026], [9.884, 1.87, 11.244], [4.365, 6.117, 12.466], [3.391, 7.435, 12.681], [3.409, 4.795, 12.307], [2.414, 10.25, 10.559], [6.659, 3.244, 13.107], [4.531, 0.513, 9.427], [2.223, 0.714, 11.868], [9.447, 4.784, 11.084], [1.808, 2.898, 5.973], [3.081, 8.616, 6.833], [7.259, 5.293, 17.658], [1.75, 8.742, 23.379], [6.143, 2.285, 17.372], [5.251, 8.74, 23.375], [5.242, 5.616, 19.399], [-0.019, 5.623, 19.264], [1.646, 10.058, 19.772], [3.502, 2.343, 22.941], [4.428, 10.021, 16.909], [5.572, 4.337, 17.49], [3.963, 8.014, 18.301], [4.677, 6.193, 16.821], [3.504, 3.812, 21.55], [7.003, 3.811, 21.559], [0.156, 8.747, 18.983], [1.76, 6.299, 23.324], [4.055, 8.872, 14.814], [0.0, 3.815, 21.563], [7.0, 2.338, 22.946], [5.278, 3.606, 11.019], [1.394, 7.134, 19.126], [8.75, 6.298, 23.331], [3.201, 6.147, 18.485], [2.103, 2.168, 16.746], [8.352, 2.258, 19.203], [3.214, 1.354, 18.336], [1.939, 4.802, 19.768], [1.754, 3.491, 23.371], [7.005, 1.086, 21.36], [3.162, 2.958, 19.552], [3.509, 6.341, 21.365], [-0.007, 1.089, 21.365], [-0.193, 5.117, 17.333], [5.254, 4.93, 21.847], [-0.002, 9.061, 21.566], [7.004, 6.339, 21.369], [9.196, 7.685, 13.962], [3.499, 9.06, 21.559], [8.749, 3.49, 23.379], [6.497, 1.499, 19.169], [5.045, 8.095, 16.486], [3.502, 7.592, 22.952], [0.636, 9.558, 15.688], [0.0, 7.594, 22.959], [8.751, 4.931, 21.855], [3.874, 2.07, 15.914], [5.252, 1.047, 23.311], [7.001, 7.591, 22.955], [3.5, 1.086, 21.36], [1.38, 9.205, 17.455], [7.003, 9.058, 21.561], [5.252, 6.296, 23.325], [3.49, 9.931, 18.768], [-0.001, 2.343, 22.949], [8.681, 4.946, 19.825], [5.252, 10.174, 21.842], [0.003, 6.341, 21.374], [8.749, 8.742, 23.383], [1.749, 10.178, 21.848], [5.248, 3.489, 23.372], [7.294, 6.373, 19.222], [5.428, 5.964, 13.649], [3.494, 4.044, 17.918], [9.232, 7.267, 19.208], [1.749, 1.051, 23.316], [8.749, 10.178, 21.849], [10.065, 1.454, 19.132], [1.754, 4.931, 21.849], [1.189, 2.595, 18.759], [8.747, 1.048, 23.322], [10.182, 1.175, 17.049], [7.542, 1.762, 15.065], [5.343, 0.897, 14.41], [1.293, 3.776, 15.851], [7.826, 8.982, 17.084], [0.189, 5.805, 14.94], [8.387, 1.93, 11.906], [6.536, 4.691, 14.127], [2.003, 6.054, 16.697], [5.255, -0.126, 19.684], [9.346, 10.22, 14.988], [5.774, 3.954, 15.524], [1.52, 8.406, 14.389], [3.919, 0.306, 15.289], [5.216, 2.887, 19.69], [2.029, 0.485, 15.532], [7.648, 0.001, 17.296], [9.25, 10.144, 19.618], [5.787, 2.171, 15.602], [0.842, 5.204, 16.19], [8.226, 9.072, 14.147], [8.696, 0.982, 16.063], [9.318, 8.648, 17.101], [6.851, 1.125, 13.338]]}, "run_times": ["melt and quench of 2 cells with the learned potential PET-MAD, 64 runs (166 atoms): 2,057 to 5,194 s each on 4 vCPUs (AMD EPYC, Intel Xeon).", "r²SCAN relaxation, 127 runs (166 atoms): 99 to 726 s each on 16 vCPUs (AMD EPYC, Intel Xeon).", "HSE06 single point, 4 runs (166 atoms): 439 to 823 s each on 16 vCPUs (AMD EPYC, Intel Xeon)."]}